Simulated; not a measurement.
{"kind": "a ferroelectric domain wall in a random alloy", "material": "Al₀.₉₁₇Mg₀.₀₄₂Hf₀.₀₄₂N", "phase": "wurtzite (P6₃mc), whose non-polar parent has flat hexagonal layers. That phase is assumed, and needn't be the stable one, nor switch in practice", "condition": "on its own relaxed lattice", "wall": "180° wall on (11-20), the armchair inversion boundary", "method": "Plane-wave PAW DFT at 0 K, with no applied field and no zero-point energy, in the DFT code, whose builds are named with the runs below. The main method is r²SCAN+rVV10, on whose forces the structures were relaxed. The periodic cell has 240 sites and two walls, and is 24 Å long. It holds one random arrangement (number 1), with the guests spread evenly over the planes, and its lattice is the single domain's, relaxed in the host's shape. The wall's energy is the mean of four walls, from two cells in which the domains have changed places, so that the alloy's local preference for either domain cancels. One wall was then put at four places, 1.6 Å apart, which climbing elastic bands join, with the wall held flat, so that all the rows of atoms in one plane reverse together. A wall that moves row by row meets lower barriers. The learned potential PET-MAD proposed starts and steps. It relaxed 6 shaken copies of each single domain, 11 of each place of the wall and several starting paths for each band, and DFT tried the lowest. A copy of a single domain in which a row had reversed wasn't counted, though in a rich alloy one can be lower. The values in r²SCAN, PBEsol, LDA and HSE06 are single points on the main method's structures, stretched as each one's lattice of the pure host is, which tend to agree better than separate relaxations would. In a rich alloy the pure host's stretch leaves the other methods under stress. The DFT code's energies are on a shifted 2×2×1 k-mesh, at a cutoff of 540 eV (510 in HSE06). Its search for lower electronic states was on for each of those points, which were closed shells, without spin.", "numerical_checks": "One arrangement in a small cell is only a sample. Along one series of AlScN the wall's energy strayed from a smooth trend by up to about 20%. Barriers hold only for the cell that is named, since in AlN eight lone defects' effects on one changed by 100% of their mean size, on average, in a cell of twice the area.", "series": ["The 180° wall on (11-20), the armchair inversion boundary, in AlN alloyed with Mg and Hf in the ratio 1:1, in arrangement 1, changing the share of its Al that is replaced", "The 180° wall on (11-20), the armchair inversion boundary, in AlN with about 8% of its Al replaced, in arrangement 1, changing the guests"], "lab_check": "No measured barrier or binding energy was found, nor any directly measured wall energy, so those are unchecked. The main method met five of six marks on walls' structure and gap, which were set beforehand. At GaN's (10-10) wall one domain's Ga layers lie 7.5 pm along c from the other's N layers, against a measured 8 ± 1 (7% less), and the wall expands by 4.7 pm, against 0 ± 4, which is the miss (1.7% of the planes' spacing; Labat et al., doi:10.1021/acsnano.5b03857). That plane is lower than (11-20), as is seen. The gap there is unchanged within 0.4%, where luminescence suggests a fall of 0.55% (arXiv:1607.04036). That met its mark only barely, so small changes of a gap shouldn't be trusted. In GaN with 31% Sc, the steps between facing columns are 2% larger for the metals, and 15% smaller for N, than those imaged in a film that its authors modelled at that share (arXiv:2312.08645).", "wall_energy_mJ_per_m2": {"r²SCAN+rVV10": 274, "r²SCAN": 260, "PBEsol": 268, "LDA": 282, "HSE06": 263}, "mean_barrier_of_the_three_steps_in_both_directions_mJ_per_m2": {"r²SCAN+rVV10": 289, "r²SCAN": 290, "PBEsol": 264, "LDA": 277, "HSE06": 286}, "agreement": "The methods agree on the sign of the wall's energy, and span 8% of the largest value. The methods agree on the sign of the mean barrier to one step of the wall, and span 9% of the largest value.", "frame": "The wall lies in the xy plane, with the domain A above it and B below, and a step moves it upwards, so that B grows. From the non-polar parent, A's cations are shifted against its anions towards +x, and B's towards −x, and at a 90° wall both towards +z as well. A row is a line of atoms along x.", "steps": [{"band": 1, "cations_in_the_rows_that_reverse": {"Al": 8}, "barrier_upwards_and_downwards_eV": {"r²SCAN+rVV10": [2.073, 2.187], "r²SCAN": [2.083, 2.199], "PBEsol": [1.9, 2.005], "LDA": [1.965, 2.072], "HSE06": [2.056, 2.164]}}, {"band": 2, "cations_in_the_rows_that_reverse": {"Al": 7, "Mg": 1}, "barrier_upwards_and_downwards_eV": {"r²SCAN+rVV10": [1.971, 1.989], "r²SCAN": [1.986, 2.002], "PBEsol": [1.805, 1.829], "LDA": [1.867, 1.891], "HSE06": [1.958, 1.975]}}, {"band": 3, "cations_in_the_rows_that_reverse": {"Al": 7, "Hf": 1}, "barrier_upwards_and_downwards_eV": {"r²SCAN+rVV10": [1.823, 1.706], "r²SCAN": [1.842, 1.716], "PBEsol": [1.678, 1.561], "LDA": [1.728, 1.621], "HSE06": [1.794, 1.68]}}], "in_r²SCAN+rVV10": {"lattice_Å": {"a": 3.134, "c": 4.996}, "shift_between_the_domains_as_a_share_of_the_pure_host's": 0.994, "wall's_area_in_the_cell_Å2": 108.5, "pure_host's_wall_energy_mJ_per_m2": 299, "bonds_and_charges": {"about": "An ion's neighbours are the counter-ions within 1.27 times the mean of its three shortest bonds.", "in_a_single_domain": {"Al": {"ions_by_number_of_neighbours": {"4": 110}, "shortest_mean_longest_bond_Å": [1.825, 1.894, 1.976], "least_and_most_Bader_charge": [2.5, 2.5]}, "N": {"least_and_most_Bader_charge": [-2.5, -2.2]}, "Mg": {"ions_by_number_of_neighbours": {"4": 5}, "shortest_mean_longest_bond_Å": [2.004, 2.035, 2.061], "least_and_most_Bader_charge": [1.69, 1.69]}, "Hf": {"ions_by_number_of_neighbours": {"4": 5}, "shortest_mean_longest_bond_Å": [1.978, 2.031, 2.058], "least_and_most_Bader_charge": [2.32, 2.34]}}, "within_2.9_Å_of_the_walls": {"Al": {"ions_by_number_of_neighbours": {"4": 59}, "shortest_mean_longest_bond_Å": [1.8, 1.888, 2.031], "least_and_most_Bader_charge": [2.5, 2.5]}, "N": {"least_and_most_Bader_charge": [-2.51, -2.21]}, "Mg": {"ions_by_number_of_neighbours": {"4": 2}, "shortest_mean_longest_bond_Å": [1.964, 2.029, 2.107], "least_and_most_Bader_charge": [1.69, 1.7]}, "Hf": {"ions_by_number_of_neighbours": {"4": 3}, "shortest_mean_longest_bond_Å": [1.975, 2.032, 2.079], "least_and_most_Bader_charge": [2.33, 2.35]}}}}, "gap_on_the_k-mesh,_which_misses_Γ,_in_a_single_domain_and_with_the_walls_eV": {"r²SCAN+rVV10": [4.34, 4.01], "HSE06": [5.21, 4.9]}, "structure_in_r²SCAN+rVV10": {"about": "The atoms within 2.9 Å of the plane where the domains were joined, in Å.", "cell": [[9.993, 0.0, 0.0], [0.0, 10.856, 0.0], [0.024, 2.742, 23.583]], "atoms": ["Al -0.315 4.435 -2.351", "Al 2.158 6.276 -2.364", "N 0.268 6.231 -2.332", "N 2.730 4.438 -2.369", "Al -0.284 9.876 -2.344", "Al 2.217 0.808 -2.384", "N 0.334 0.810 -2.383", "N 2.819 9.876 -2.373", "Hf 4.786 4.409 -2.344", "Al 7.264 6.281 -2.349", "N 5.395 6.286 -2.256", "N 7.745 4.438 -2.384", "Al 4.727 9.884 -2.389", "Al 7.229 0.822 -2.373", "N 5.314 0.845 -2.389", "N 7.820 9.875 -2.364", "Al -0.251 1.737 -0.837", "Al 2.162 3.505 -0.807", "N 0.267 3.544 -0.812", "N 2.789 1.752 -0.850", "Al -0.262 7.185 -0.797", "Al 2.234 8.939 -0.839", "N 0.318 8.953 -0.827", "N 2.791 7.153 -0.831", "Al 4.700 1.679 -0.845", "Al 7.306 3.489 -0.781", "N 5.352 3.423 -0.663", "N 7.868 1.773 -0.933", "Al 4.714 7.211 -0.806", "Al 7.231 8.928 -0.833", "N 5.295 8.954 -0.865", "N 7.836 7.163 -0.828", "Al 0.419 9.881 0.823", "Al 2.783 0.774 0.781", "N 0.048 0.841 0.788", "N 2.337 9.835 0.814", "Al 0.381 4.479 0.841", "Al 2.891 6.232 0.826", "N -0.153 6.256 0.839", "N 2.304 4.454 0.815", "Al 5.422 9.811 0.792", "Mg 7.935 0.773 0.812", "N 4.753 0.696 0.728", "N 7.296 9.772 0.811", "Al 5.460 4.529 0.870", "Al 7.915 6.265 0.841", "N 4.807 6.254 0.812", "N 7.368 4.462 0.848", "Al 0.434 7.158 2.386", "Al 2.917 8.952 2.352", "N -0.174 8.964 2.365", "N 2.341 7.160 2.363", "Al 0.459 1.736 2.359", "Al 2.872 3.591 2.374", "N -0.140 3.534 2.388", "N 2.421 1.738 2.393", "Al 5.425 7.163 2.350", "Al 7.908 8.937 2.328", "N 4.804 8.963 2.354", "N 7.275 7.200 2.282", "Hf 5.334 1.728 2.370", "Al 7.949 3.556 2.419", "N 4.767 3.678 2.383", "N 7.337 1.772 2.473"]}, "run_times": ["r²SCAN+rVV10 relaxation of the unit cell, with starts or steps proposed by the learned potential PET-MAD, and its Berry phases (4 atoms): 26 s on 8 vCPUs (AMD EPYC).", "r²SCAN+rVV10 relaxations and elastic bands of a clean wall in the DFT code, with starts or steps proposed by the learned potential PET-MAD (60 atoms): 322 s on 8 vCPUs (AMD EPYC).", "r²SCAN+rVV10 single points, with a search for lower electronic states (60 atoms): 61 s on 8 vCPUs (AMD EPYC).", "r²SCAN+rVV10 relaxations of the alloy's two single domains, in the DFT code, with starts or steps proposed by the learned potential PET-MAD (240 atoms): 325 s on 16 vCPUs (Intel Xeon).", "r²SCAN+rVV10 relaxations of the alloy with the wall at one place, in the DFT code, with starts or steps proposed by the learned potential PET-MAD, 5 runs (240 atoms): 192 to 364 s each on 16 vCPUs (Intel Xeon).", "r²SCAN+rVV10 elastic bands of one step of the wall, in the DFT code, with starts or steps proposed by the learned potential PET-MAD, 3 runs (240 atoms): 1,255 to 2,043 s each on 16 vCPUs (AMD EPYC, Intel Xeon).", "r²SCAN+rVV10 single points, with a search for lower electronic states (240 atoms): 2,782 s on 16 vCPUs (Intel Xeon).", "r²SCAN relaxation of the unit cell, with starts or steps proposed by the learned potential PET-MAD, and its Berry phases (4 atoms): 22 s on 8 vCPUs (AMD EPYC).", "r²SCAN single points, with a search for lower electronic states (240 atoms): 2,054 s on 16 vCPUs (Intel Xeon).", "PBEsol relaxation of the unit cell, with starts or steps proposed by the learned potential PET-MAD, and its Berry phases (4 atoms): 20 s on 8 vCPUs (AMD EPYC).", "PBEsol single points, with a search for lower electronic states (240 atoms): 266 s on 16 vCPUs (AMD EPYC).", "LDA relaxation of the unit cell, with starts or steps proposed by the learned potential PET-MAD, and its Berry phases (4 atoms): 17 s on 8 vCPUs (AMD EPYC).", "LDA single points, with a search for lower electronic states (240 atoms): 390 s on 16 vCPUs (Intel Xeon).", "HSE06 relaxation of the unit cell, with starts or steps proposed by the learned potential PET-MAD (4 atoms): 19 s on 8 vCPUs (AMD EPYC).", "HSE06 single points, with a search for lower electronic states (240 atoms): 166 s on one H100."]}